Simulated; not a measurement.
{"formula": "GdRh2", "space_group": "Fd-3m", "property": "optical response and colour of a metal", "method": {"name": "r²SCAN", "program": "dft", "known_error": "In our tests on 21 metals, its reflectance near 633 nm missed the measured one by 4 percentage points in the median, but by 19 to 28 in copper, TiN and AuAl₂, and in an earlier test by 38 in VN."}, "notes": ["The spectrum is that of independent particles, without local fields or spin–orbit coupling. The free electrons' damping isn't calculated, but taken as 0.1 eV. The transitions between bands are smeared by 0.1 eV, and their lifetimes, which would smooth peaks and dips, are left out.", "A reflectance is a flat surface's at normal incidence, and the colour is that of its mirror reflection in daylight. They and ε are means over polarisations. The film is free-standing and has that mean ε, and the sunlight is AM1.5G. The sphere is far smaller than the wavelength, and a value for a range is a mean over photon energy.", "These are the figures of the magnetic order that is given, and can change much with that order. The plasma energy and colour can be far off if the moments are false. r²SCAN misplaces the f levels of Gd, so the transitions from or to them are unreliable.", "The lowest plasmon is taken as the first energy at which ε₁ rises through zero with an ε₂ under 2, or under 5 if that zero is sharp. The strongest peak of energy loss can lie far higher. Over 8 eV ε₁ often grazes zero, so the plasmon can be many eV wide, and another zero could have counted. Its energy hasn't been tested against measurement.", "The remaining notes are on the crystal's structure and ground state.", "r²SCAN can choose the wrong magnetic order in a metal."], "structure": {"origin_choice": 2, "cell": {"a": 7.523}, "sites": [["Gd", "8a", 0.125, 0.125, 0.125], ["Rh", "16d", 0.5, 0.5, 0.5]], "relaxed_in": "r²SCAN", "starting_structure": "a calculated one from the Materials Project"}, "values": {"unscreened_plasma_energy_of_free_electrons_eV": 3.62, "lowest_plasmon_eV": 9.9, "interband_onset_eV": null, "reflectance_percent": {"450 nm": 61, "550 nm": 61, "633 nm": 71, "650 nm": 71}, "permittivity_at_633_nm": {"ε1": -16, "ε2": 28}, "interband_ε2": {"0.5 eV": 76, "0.75 eV": 72, "1 eV": 59, "1.25 eV": 48, "1.5 eV": 47, "2 eV": 25, "3 eV": 14, "5 eV": 8.3}, "plasmonic_quality_−ε1/ε2_at_633_nm": 0.58, "colour_CIELAB": {"L*": 84, "a*": 4, "b*": 3, "C*": 5}, "sunlight_absorbed_by_an_opaque_piece_percent": 34, "daylight_through_a_10_nm_film_percent": 19, "absorption_of_a_small_sphere_in_water_um2_per_um3": {"400 to 700 nm": 13, "700 to 1350 nm": 3.0}, "mean_interband_ε2_from_800_to_2500_nm": 59}, "ground_state": {"method": "r²SCAN", "program": "dft", "energy_above_hull_meV_per_atom": 0, "magnetic_order": "ferromagnetic"}, "notes_on_the_results": {"notes": ["The mean ε₁ first rises through zero at 0.51 eV, but with an ε₂ of 86 that is too damped to count as a plasmon. The lowest zero that is sharp, or has little loss, is the plasmon at 9.90 eV.", "The mean ε₂ of the transitions between bands is already over 1 at 0.3 eV, the lowest energy that is looked at, so no onset is given. A clear window, in which it stays under 1 just above the plasmon, is looked for only where the plasmon lies under 5 eV.", "The absorption of a small sphere of it in water has no strong, clear peak between 0.5 and 5 eV, but rises to 64 μm² per μm³ by 5 eV. The sphere's plasmon needs ε₁ near −3.5 and a small ε₂."]}, "run_times": {"this_property": ["r²SCAN single point with independent-particle optics (6 atoms, 1,024 k-points, 76 empty bands, spin-polarised): 6.7 min on 4 vCPUs (AMD EPYC)."]}}